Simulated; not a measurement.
{"formula": "Hf3Ti2Zn", "space_group": "Cmmm", "property": "Bader charges", "method": {"name": "r²SCAN, with Bader's analysis of the density", "program": "our DFT code", "known_error": "In our tests on over 100 crystals, our DFT code's and VASP's mean charges of an element differed by 0.01 e in the median, and by about 0.3 e at most, in perchlorates, where our DFT code's match a calculation with all the electrons."}, "notes": ["Sites are numbered by element in the order of the structure's list, and are given only where an element's atoms differ by 0.05 e or more.", "A Bader charge is not an oxidation state: in a salt it's usually smaller, and in an alloy it also counts how the atoms share the space.", "Our own script averages the atoms' charges, and gives any maximum of the density on a bond between two like atoms of a non-metal or metalloid to those atoms.", "Electrons between the atoms, as in an electride, count as an atom's unless the density has a maximum there.", "The values leave out spin–orbit coupling.", "The remaining notes are on the crystal's structure and ground state.", "r²SCAN can give a metal moments that are too large, or that the real one lacks, and can choose the wrong order."], "values": {"mean_charges_e": {"Hf": 0.2, "Ti": 0.37, "Zn": -1.35}, "charges_of_unlike_sites_e": {"Hf1": 0.26, "Hf2": 0.17}, "mean_basin_volumes_Å3": {"Hf": 21.0, "Ti": 15.5, "Zn": 21.6}}, "structure": {"cell": {"a": 4.469, "b": 13.281, "c": 3.893}, "sites": [["Hf", "2a", 0, 0, 0], ["Hf", "4i", 0, 0.3366, 0], ["Ti", "4j", 0, 0.1705, 0.5], ["Zn", "2c", 0.5, 0, 0.5]], "relaxed_in": "r²SCAN", "starting_structure": "a calculated one from the Alexandria database"}, "ground_state": {"method": "r²SCAN", "program": "our DFT code", "energy_above_hull_meV_per_atom": 89, "magnetic_order": "antiferromagnetic"}, "run_times": {"this_property": ["Our DFT code, r²SCAN single point with Bader charges (12 atoms, 384 k-points, spin-polarised): 1.9 min on 16 vCPUs (Intel Xeon)."]}}